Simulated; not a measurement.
{"formula": "FeCr2SeS3", "space_group": "Cm", "property": "band gap and magnetic moments under pressure", "method": {"name": "r²SCAN, from cells of slightly less and more volume with the shape and atoms relaxed, at 0 K", "program": "dft", "known_error": "In our tests of r²SCAN on nine mostly stiff crystals without moments, the gap's dE/d ln V was on average 1.0 eV from the measured one and its dE/dP 7 meV per GPa, though a soft crystal's error per GPa can be many times that, and those tests say nothing of a magnet's slopes."}, "notes": ["The remaining notes are on the crystal's structure and ground state.", "r²SCAN's large moments can open a gap in a chalcogenide or pnictide of Fe, Co or Ni that is really a metal, as FeSe is, though a real gap may also be over twice as wide.", "r²SCAN can choose the wrong magnetic order, or give one to a crystal that really has none."], "caution": "Some of these results are doubtful; see the notes after them.", "values": {"gap_slope_with_pressure_meV_per_GPa": null, "gap_slope_with_log_volume_eV": null, "least_direct_gap_slope_with_log_volume_eV": null, "log_moment_slope_with_log_volume": null, "hydrostatic_bulk_modulus_GPa": null}, "structure": {"cell": {"a": 13.219, "b": 3.511, "c": 6.106, "beta": 119.39}, "sites": [["Fe", "2a", 0, 0, 0], ["Cr", "2a", 0.2519, 0, 0.2832], ["Cr", "2a", 0.7305, 0, 0.7312], ["Se", "2a", 0.365, 0, 0.0497], ["S", "2a", 0.1245, 0, 0.4559], ["S", "2a", 0.6291, 0, 0.9757], ["S", "2a", 0.8585, 0, 0.5576]], "relaxed_in": "r²SCAN", "starting_structure": "a calculated one from the Alexandria database"}, "ground_state": {"method": "r²SCAN", "program": "dft", "energy_above_hull_meV_per_atom": 33, "band_gap_eV": 0.07, "magnetic_order": "ferrimagnetic", "kind_of_order_is_decided_in_this_method": false}, "notes_on_the_results": {"notes": ["Under pressure the energy jumps in a strained cell, as it does where the electrons end in another state, so the numbers that follow may be far off, and don't count as results. With 1% less and more volume (steps of 0.01 in ln V), and the shape and atoms relaxed, in the same magnetic order, the pressure changes by +0.86 and −0.60 GPa, which is a bulk modulus of 73.0 GPa. Each 1% of volume changes a by 0.47%, b by 0.27% and c by 0.29%, and the angles too. The r²SCAN gap changes by +33 meV when squeezed and by +67 meV when stretched. Those make no single slope. The squeezed side alone gives a dE/d ln V of −3.26 eV and the stretched side 6.70, and neither counts as a result. The least direct gap changes by +91 meV when squeezed and by +148 meV when stretched. Those make no single slope. The squeezed side alone gives a dE/d ln V of −9.12 eV and the stretched side 14.75, and neither counts as a result. The integral of the spin density's size, which is 1.46 μB per atom, changes by +0.84% when squeezed and by +1.58% when stretched. Those make no single slope, as where the spin state changes. The squeezed side alone gives a d ln m/d ln V of −0.84 and the stretched side 1.58, and neither counts as a result.", "Its elastic constants didn't settle whether the structure is mechanically stable, and these results are for it with its symmetry kept.", "The remaining notes are on the crystal's structure and ground state.", "Another structure of this formula, one from the Materials Project in space group Imm2, lies 31 meV per atom below the crystal.", "The magnetic order is undecided, since the lowest states are too close to rank with confidence.", "The gap depends on the order: in r²SCAN and on the same k-points, another state, with opposed spins and no net moment, has a gap of 0.50 eV."]}, "run_times": {"this_property": ["r²SCAN relaxation in a fixed cell, 9 runs (7 atoms, 768 k-points, spin-polarised): from 38 s (1 step) to 1.7 min (5 steps) on 16 vCPUs (AMD EPYC), summing to 10 min.", "r²SCAN single point with band energies, 3 runs (7 atoms, 768 k-points, spin-polarised): from 23 s (bands at 287 k-points) to 58 s (bands at 487 k-points) on 16 vCPUs (AMD EPYC), summing to 2.1 min.", "Together these used 3.3 vCPU-hours."]}}